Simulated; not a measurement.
{"formula": "Cs2HPO4·2H2O", "space_group": "P2_1/c", "property": "orbital make-up of the electronic states", "method": {"name": "r²SCAN, with Löwdin's projections of the states", "program": "our DFT code", "known_error": "In our tests on 61 crystals, our DFT code and VASP agreed within 0.05 eV on a centre and 1 point on a share nine times in ten, but another choice of orbitals often changes a share by 10 to 60% of itself, and typically moves a centre by 0.1 eV, or by 0.3 for an early metal's d and 0.7 for a metal's p."}, "notes": ["Our DFT code projects the states on free atoms' orbitals, made orthogonal by Löwdin's method, and our own script averages over energy, so counts and shares are approximate.", "A shell's centre is the mean energy of the middle 80% of its filled states, over all its element's atoms, and its marks are the means around their 10% and 90% points. Its count includes its share of the bonds, so a formally empty shell has one too.", "What a shell has below the lowest energy that is counted, as in the 2s bands of N, O and F, is left out, so its count can be short.", "Energies are from the valence-band top, and states are counted down to −12 eV, or −17 for Cs 5p. A shell may have gaps between its marks, so its centre is a mean and needn't be a level. Weight in a distant band can pull a mark far out, and the centre too.", "The shares of the highest filled and the lowest empty state are means over any states that are degenerate with them. Those within 0.3 eV can differ, since a flatter band nearby can outweigh that state.", "The empty d shell of Cs isn't projected on, so the other atoms' shares take in part of that weight.", "These states are calculated without spin–orbit coupling, which would split Cs 5p.", "The remaining notes are on the crystal's structure and ground state.", "The gap in r²SCAN is typically 20 to 30% too narrow, by our tests."], "caution": "Some of these results are doubtful; see the notes after them.", "structure": {"cell": {"a": 7.55, "b": 14.189, "c": 8.009, "beta": 117.29}, "sites": [["Cs", "4e", 0.241, 0.2318, 0.2452], ["Cs", "4e", 0.2488, 0.5813, 0.7546], ["H", "4e", 0.138, 0.0789, 0.4554], ["H", "4e", 0.1935, 0.0213, 0.8795], ["H", "4e", 0.2728, 0.7352, 0.4812], ["H", "4e", 0.3105, 0.0241, 0.6228], ["H", "4e", 0.3638, 0.0764, 0.049], ["P", "4e", 0.2472, 0.6439, 0.2396], ["O", "4e", 0.0871, 0.5842, 0.2557], ["O", "4e", 0.1557, 0.7143, 0.0769], ["O", "4e", 0.2228, 0.0792, 0.9554], ["O", "4e", 0.2792, 0.0828, 0.5493], ["O", "4e", 0.3596, 0.7041, 0.4314], ["O", "4e", 0.4129, 0.5849, 0.2329]], "relaxed_in": "r²SCAN", "starting_structure": "a measured one from the Crystallography Open Database"}, "values": {"filled_shells": {"Cs 5p": {"electrons_per_atom": 6.0, "centre_eV": -6.23, "lower_mark_eV": -6.8, "upper_mark_eV": -5.3}, "H 1s": {"electrons_per_atom": 0.4, "centre_eV": -6.74, "lower_mark_eV": -8.3, "upper_mark_eV": -3.5}, "P 3p": {"electrons_per_atom": 1.1, "centre_eV": -4.52, "lower_mark_eV": -7.6, "upper_mark_eV": -2.3}, "O 2p": {"electrons_per_atom": 5.1, "centre_eV": -2.66, "lower_mark_eV": -7.0, "upper_mark_eV": -0.4}}, "shares_within_0.3_eV_of_the_valence_band_top_percent": {"O 2p": 98, "the rest": 2}, "shares_within_0.3_eV_of_the_conduction_band_bottom_percent": {"H 1s": 9, "O 2p": 2, "the rest": 89}, "shares_of_the_highest_filled_state_percent": {"O 2p": 98, "the rest": 2}, "shares_of_the_lowest_empty_state_percent": {"H 1s": 8, "O 2p": 1, "the rest": 91}}, "ground_state": {"method": "r²SCAN", "program": "our DFT code", "energy_above_hull_meV_per_atom": 0, "magnetic_order": "none"}, "notes_on_the_results": {"notes": ["The highest energy at which Cs 5p holds most of the states is −5.68 eV, with no empty range between that and the next filled states.", "The rest of the states lies in shells that aren't named, such as most elements' outer s, or in no orbital, as between the atoms. At the conduction-band bottom it is so large that the named shells are a poor description. Most metals' empty p shells aren't projected on, so their neighbours' counts and shares take in part of that weight."]}, "run_times": {"this_property": ["Our DFT code, r²SCAN single point with density of states (56 atoms, 48 k-points, 288-point k-mesh for the density of states): 5.4 min on 16 vCPUs (AMD EPYC)."]}}